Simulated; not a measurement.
{"formula": "OsGa3", "space_group": "P4_2/mnm", "property": "electric field gradients and quadrupole couplings", "method": {"name": "r²SCAN", "program": "dft", "known_error": "These runs use's own PAW data, which differ from the ground state's."}, "notes": ["The gradients are for atoms at rest. Vzz is the tensor's principal value of largest size. A coupling is the size of eQVzz/h, for the isotope's tabulated quadrupole moment Q (Stone, IAEA, INDC(NDS)-0833, 2021). A site's number counts its element's sites in the structure's order.", "Spin–orbit coupling is left out, which can move the gradients at and beside Os. In our tests it moved some heavy elements' by next to nothing, and Bi's in Bi₂Se₃ by over half.", "We haven't compared a gradient at Os with measurement, so the known error doesn't cover it.", "The remaining notes are on the crystal's structure and ground state.", "In an intermetallic compound, boride, carbide or silicide of a transition metal, the gap in r²SCAN can be too wide as well as too narrow."], "caution": "Some of these results are doubtful; see the notes after them.", "structure": {"cell": {"a": 6.483, "c": 6.788}, "sites": [["Os", "4f", 0.161, 0.161, 0], ["Ga", "4c", 0, 0.5, 0], ["Ga", "8j", 0.3456, 0.3456, 0.266]], "relaxed_in": "r²SCAN", "starting_structure": "a calculated one from the Materials Project"}, "values": {"sites": {"Os": {"Vzz_1e21_V_per_m2": -4.91, "asymmetry": 0.1, "Vzz_axis": "at right angles to c", "isotope": "189Os", "quadrupole_coupling_size_MHz": 102, "highest_NQR_line_MHz": 51.1}, "Ga1": {"Vzz_1e21_V_per_m2": -26.3, "asymmetry": 0.1, "isotope": "69Ga", "quadrupole_coupling_size_MHz": 109, "highest_NQR_line_MHz": 54.6}, "Ga2": {"Vzz_1e21_V_per_m2": 18.9, "asymmetry": 0.92, "isotope": "69Ga", "quadrupole_coupling_size_MHz": 78.0, "highest_NQR_line_MHz": 44.2}}}, "ground_state": {"method": "r²SCAN", "program": "dft", "energy_above_hull_meV_per_atom": 0, "magnetic_order": "none"}, "notes_on_the_results": {"notes": ["Among the atoms of Os, Vzz lies along 2 different directions.", "By Löwdin's projections in the DFT code, Os's d orbitals hold 7.24 electrons, and dxy + dx²−y² − (dxz + dyz)/2 − dz² is 0.00, with z along the axis of Vzz. These counts move charge from anions to cations, so they compare only between sites with like neighbours, and to about 0.03 electron. A positive imbalance makes Vzz more positive, but uneven p orbitals, which aren't counted, often outweigh it.", "Where the asymmetry is near 1, Vzz's sign and axis say little."]}, "run_times": {"this_property": ["r²SCAN single point with electric field gradients (16 atoms, 128 k-points): 26 s on 4 vCPUs (Intel Xeon).", "r²SCAN single point (16 atoms, 128 k-points): 23 s on 4 vCPUs (AMD EPYC).", "Together these used 3.3 vCPU-minutes."]}}